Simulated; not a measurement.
{"step": "HfH(cyclo[CCHCHCHCH])Cp(NH)Cl* → HfH(cyclo[CCHCHCHCH])CpCl* + NH*", "abbreviations": {"Cp": "cyclopentadienyl, C5H5"}, "face": "HfN(100)", "about": "Part of a network of reactions for the thermal atomic layer deposition of HfN on itself. The slab was cut from the crystal at rev-vdW-DF2's lattice (a = 4.529 Å), and is 6.9 Å thick, with its lowest 50% of atoms held and Hf and N outermost. In rev-vdW-DF2 it had the lowest surface energy of 6 endings with the film's own formula, of 6 low-index faces that aren't polar, each in its smallest cell. In rev-vdW-DF2's tests of this slab with Cl, CO and an adatom, a finer k-mesh than the energies' moved an energy of adsorption by up to 0.02 eV (1.1%), a wider cell (where the site was the same) by 0.01 eV (0.6%), and more held layers by 0.07 eV (3.0%), where the percentages are of those energies' mean size. Its low work function can bring the program's warning of density in the vacuum, but 7.5 Å more vacuum moved the energies of NH₃, NH₂ and Br by at most 0.001 eV (0.1% of their binding). Vibrations are taken on a rigid slab, so by the reduced mass the stretch of a bond to one of its N, other than H's, can be a quarter or more too low.", "method": "Plane-wave PAW DFT in our DFT code. rev-vdW-DF2 made the structures and vibrations, from starts that learned potentials proposed, and r²SCAN+rVV10, optB88-vdW and RPBE are single points on those structures. optB88-vdW is close kin to rev-vdW-DF2, so their agreement shows little, and RPBE has no dispersion, so it binds large fragments too weakly. A star marks what is adsorbed. Each fragment is alone in its cell on a clean face, where a film that grows is crowded and rough. Energies are electronic, with no zero-point energy unless they say so. The slab is Hf60N60, with its lowest 60 atoms held, in a cell of 1.54 nm² by 25 Å, with a dipole correction. Its k-mesh is 2×2 shifted for structures and 3×3 shifted for energies, which are extrapolated from a Gaussian smearing of 0.2 eV. Each energy had a search for lower electronic states. rev-vdW-DF2's also tested for a magnet, and the other methods have spin only where it found one. Wavenumbers are with the slab held still, so by the reduced mass the stretch of a bond to one of its atoms is too low, by up to about half where that atom is much the lighter. Reactants and products are each at their lowest found, and apart, from runs that aren't among those timed here. Atoms count as bonded within 1.22 times the sum of their covalent radii plus 0.1 Å, and hollows of different stacking aren't told apart.", "search": "The learned potential PET-MAD began 18 scans and 40 guesses with the bonds half made, and refined the lowest, which it also tried at 24 other places. Another learned potential climbed from 32 copies of the lowest tops. DFT tried 1 of the lowest paths, and a lower one may exist. Moves between sites and conformers are taken to be faster than the step. One calculator jumped between all these structures, which is the likely cause of any warning on its trajectory's energy.", "known_errors": ["Against 15 barriers of small molecules on Ru, Rh, Ir and NiAl, derived from measurements (three are those of functionals that match molecular beams, one of them RPBE), the mean absolute error was 0.41 eV (46% of the mean size) in rev-vdW-DF2, 0.50 (55%) in r²SCAN+rVV10, 0.35 (39%) in optB88-vdW and 0.16 (18%) in RPBE. On average rev-vdW-DF2 put the 7 from the gas 0.56 eV (77%) too low, the 5 splittings on the surface 0.29 eV (31%) too low and the 3 recombinations 0.28 eV (22%) too high. In rev-vdW-DF2, 29 differences between them of over 0.2 eV (0.87 on average) were 58% off, and 86% had the right sign. So rev-vdW-DF2 missed our pass mark (0.2 eV and 25%, with differences under 50% off and 85% right in sign). RPBE met it. Trends between faces are barely tested. No measured case had a halogen, a precursor or a large ligand, or was on Mo or a silicide.", "In all 26 whole reactions that were checked against tabulated enthalpies (of metal halides, carbonyls and RuO₄), all four methods put the way from the gaseous precursor to the film too far uphill, by a mean 1.6 to 1.9 eV a molecule (47% to 57% of the mean size). Their spread doesn't show this error, and how it's shared among the steps is unknown.", "A random 162 steps were searched again on PET-MAD alone, about three times as hard and from another seed. In rev-vdW-DF2 its top was over 0.1 eV lower (about 14% of a typical barrier) in 24, and that much higher in 11. Only 10 of the lower ones were converged saddles that lead to the products, and those were at most 0.5 eV lower.", "As a test of the program alone, VASP made r²SCAN+rVV10 single points on the same structures for 1099 steps of smaller fragments without spin. Its barriers differed from our DFT code's by a mean 0.004 eV (0.6% of their mean size), and by at most 0.03."], "outcome": "The top is a saddle that was converged on DFT's forces, with a negative curvature along its mode. DFT relaxations from its two sides gave the structures before and after it. Those could stop at 0.05 eV/Å, so either may be a shelf and no true minimum.", "top_above_the_reactants_eV": {"rev-vdW-DF2": 2.06, "r²SCAN+rVV10": 2.18, "optB88-vdW": 2.07, "RPBE": 2.19, "range": "0.13 eV, 6% of their mean size (0.12 eV without RPBE)"}, "reaction_energy_eV": {"rev-vdW-DF2": 1.38, "r²SCAN+rVV10": 1.4, "optB88-vdW": 1.35, "RPBE": 1.34, "range": "0.06 eV, 4% of their mean size (0.05 eV without RPBE)", "signs": "agree"}, "rates": {"about": "By transition-state theory, at kT/h over the highest in free energy of the top and the two sides, with no tunnelling, diffusion or count of equivalent paths. Where two fragments meet, a constant is per site, and is to be multiplied by both coverages. The adsorbate's atoms vibrate harmonically on a rigid slab, with imaginary modes and those under 50 cm⁻¹ raised to that, which understates the entropy of what is loosely bound.", "°C": [200, 300, 400], "forward": {"rev-vdW-DF2_zero_point_change_to_the_top_eV": -0.03, "rev-vdW-DF2_prefactor_over_the_top_at_300_°C_per_s": "4.4e+12", "log10_rate_constant_per_s": {"rev-vdW-DF2": [-9.0, -5.2, -2.5], "r²SCAN+rVV10": [-10.3, -6.3, -3.4], "optB88-vdW": [-9.1, -5.3, -2.6], "RPBE": [-10.4, -6.4, -3.5], "range": [1.4, 1.2, 1.0], "range_without_RPBE": [1.3, 1.1, 0.9]}}, "backward": {"rev-vdW-DF2_zero_point_change_to_the_top_eV": 0.0, "rev-vdW-DF2_prefactor_over_the_top_at_300_°C_per_s": "2.1e+12", "log10_rate_constant_per_s": {"rev-vdW-DF2": [5.1, 6.4, 7.3], "r²SCAN+rVV10": [4.0, 5.5, 6.5], "optB88-vdW": [4.8, 6.1, 7.0], "RPBE": [3.2, 4.8, 5.9], "range": [1.9, 1.6, 1.4], "range_without_RPBE": [1.1, 0.9, 0.8]}}}, "in_rev-vdW-DF2": {"apart": {"HfH(cyclo[CCHCHCHCH])Cp(NH)Cl*": "Hf to 4 Hf and 1 N; C to 1 Hf (×2); Cl to 1 Hf; H to 1 Hf; N to 1 Hf", "HfH(cyclo[CCHCHCHCH])CpCl*": "Hf to 4 Hf and 1 N; C to 1 Hf; Cl to 1 Hf; H to 1 Hf", "NH*": "N to 1 Hf"}, "along_the_path": {"before": {"eV_against_the_top_on_the_structures_mesh": -2.03, "parting_Hf1–N23_Å": 2.05, "bonded": "Hf to 4 Hf and 1 N; C to 1 Hf (×2); Cl to 1 Hf; H to 1 Hf; N to 1 Hf"}, "top": {"eV_against_the_top_on_the_structures_mesh": 0.0, "parting_Hf1–N23_Å": 3.17, "bonded": "Hf to 4 Hf and 1 N; C to 1 Hf (×3); Cl to 1 Hf; H to 1 Hf; N to 2 Hf"}, "after": {"eV_against_the_top_on_the_structures_mesh": -0.05, "parting_Hf1–N23_Å": 3.67, "bonded": "Hf to 4 Hf and 1 N; C to 1 Hf (×3); Cl to 1 Hf; H to 1 Hf; N to 2 Hf"}}, "at_the_top": {"bonds_to_the_slab_Å": {"Hf1–N(s)": [2.32], "Hf1–Hf(s)": [3.19, 3.24, 3.46, 3.68], "C12–Hf(s)": [2.3], "C13–Hf(s)": [2.86], "C19–Hf(s)": [2.78], "Cl21–Hf(s)": [2.5], "H22–Hf(s)": [2.12], "N23–Hf(s)": [2.12, 2.31]}, "own_bonds_Å": {"Hf1–C2": 2.53, "Hf1–C4": 2.55, "C2–C4": 1.42, "Hf1–C6": 2.57, "C4–C6": 1.42, "Hf1–C8": 2.54, "C6–C8": 1.41, "Hf1–C10": 2.5, "C2–C10": 1.42, "C8–C10": 1.42, "Hf1–C12": 2.35, "C12–C13": 1.45, "C13–C15": 1.42, "C15–C17": 1.42, "C12–C19": 1.45, "C17–C19": 1.42, "Hf1–Cl21": 2.86, "Hf1–H22": 1.98}, "bader_charge_e": -2.1, "bader_charges_e": {"Hf1": 1.96, "C2": -0.14, "C4": -0.15, "C6": -0.11, "C8": -0.15, "C10": -0.17, "C12": -0.63, "C13": -0.17, "C15": -0.13, "C17": -0.13, "C19": -0.2, "Cl21": -0.73, "N23": -1.37}, "work_function_eV": {"clean": 2.87, "with_it": 3.41}, "d_band_centre_of_the_bonded_atoms_when_clean_eV": 1.44, "largest_move_of_a_slab_atom_Å": 0.28, "wavenumbers_cm-1": "51i 41 59 69 77 86 89 111 141 146 152 175 199 238 246 255 266 291 294 370 494 591 592 598 610 614 653 717 741 761 778 793 801 811 817 832 834 835 856 878 911 991 1002 1005 1008 1014 1036 1056 1062 1089 1120 1127 1238 1252 1268 1318 1360 1365 1380 1381 1429 1432 3012 3047 3082 3099 3136 3138 3154 3163 3170 3267", "structure_Å": "Hf1 0.00 0.00 2.46; C2 0.64 -0.79 4.78; H3 1.13 -1.75 4.87; C4 -0.76 -0.56 4.83; H5 -1.52 -1.32 4.97; C6 -0.98 0.83 4.69; H7 -1.94 1.33 4.71; C8 0.28 1.46 4.51; H9 0.43 2.52 4.34; C10 1.28 0.46 4.56; H11 2.36 0.62 4.46; C12 -2.08 1.07 2.17; C13 -3.40 0.52 2.39; H14 -3.61 -0.55 2.49; C15 -4.31 1.56 2.70; H16 -5.35 1.43 3.01; C17 -3.60 2.79 2.67; H18 -4.00 3.76 2.94; C19 -2.26 2.50 2.33; H20 -1.40 3.19 2.39; Cl21 2.29 -1.71 2.48; H22 -0.85 -1.75 2.06; N23 0.99 2.92 1.72; H24 1.77 3.10 2.38; Hf(s) -1.72 0.83 -0.09; Hf(s) 1.47 1.65 0.10; Hf(s) -0.88 -2.28 0.01; Hf(s) 2.27 -1.52 -0.01; N(s) 0.28 -0.28 0.17; Hf(s) -4.75 0.03 -0.09; Hf(s) -2.46 3.88 -0.08; Hf(s) 0.69 4.55 0.11"}}, "notes": ["Whatever has over nine atoms other than H is in a wider cell than the rest. Each energy is taken against its own cell's clean slab."], "run_times": ["a search for a fragment's poses with the learned potential PET-MAD (144 atoms): 1,897 s on 16 vCPUs (Intel Xeon).", "a search for a step's saddles with the learned potential PET-MAD (144 atoms): 1,801 s on 16 vCPUs (Intel Xeon).", "rev-vdW-DF2 search for a saddle and its ends in our DFT code, with the learned potential PET-MAD choosing the steps (144 atoms): 2,149 s on 16 vCPUs (Intel Xeon).", "rev-vdW-DF2 relaxation of a slab in our DFT code (120 atoms): 125 s on 16 vCPUs (AMD EPYC).", "a run of our DFT code that needed more memory, 2 runs (120 to 144 atoms): 238 to 1,107 s each on 16 vCPUs (AMD EPYC, Intel Xeon).", "rev-vdW-DF2 single point on a slab in our DFT code, with a search for lower electronic states, 2 runs (120 to 144 atoms): 543 to 928 s each on 32 vCPUs (AMD EPYC).", "r²SCAN+rVV10 single point on a slab in our DFT code, with a search for lower electronic states, 2 runs (120 to 144 atoms): 727 to 899 s each on 16 vCPUs (AMD EPYC, Intel Xeon).", "optB88-vdW single point on a slab in our DFT code, with a search for lower electronic states, 2 runs (120 to 144 atoms): 219 to 322 s each on 16 vCPUs (AMD EPYC, Intel Xeon).", "RPBE single point on a slab in our DFT code, with a search for lower electronic states, 2 runs (120 to 144 atoms): 162 to 164 s each on 16 vCPUs (AMD EPYC).", "rev-vdW-DF2 single point on a slab in our DFT code, with a search for lower electronic states (120 atoms): 70 s on 16 vCPUs (AMD EPYC).", "searches for saddles and their ends with a learned potential, and not DFT (144 atoms): 36 s on one shared H100.", "rev-vdW-DF2 force constants of an adsorbate by finite differences in our DFT code, 4 runs (144 atoms): 1,402 to 1,959 s each on 16 vCPUs (AMD EPYC)."]}